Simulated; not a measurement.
{"molecule": "c-C4H7F", "what": "The cross section and rate for the ionisation of fluorocyclobutane by electrons, with its polarisability, in the gas", "formula": "C4H7F", "smiles": "FC1CCC1", "about": "Each species is calculated as one molecule in vacuum, in its lowest form found. Molecules are chosen to fill series, and some have never been made.", "series": ["The ions of fluorocyclobutanes, in the gas"], "method": {"structure": "The lowest form found of the neutral, a singlet, from starts that the learned potential OrbMol-v2 proposed. It was relaxed in ωB97X-D3(BJ), in PySCF.", "cross_section": "The binary-encounter-Bethe (BEB) model of Kim and Rudd (Phys. Rev. A 50, 3954), a formula with no fitted constant, on the binding and kinetic energies of Hartree–Fock orbitals from PySCF 2.15.1. Those are in def2-TZVP. The level with the largest share (98%) of the orbital that ωB97X-D3(BJ)'s ion lacks is moved to ωB97M-V's vertical ionisation energy, as is any that lies above that, and the others keep Hartree–Fock's energies, which are often too deep. The rates depend strongly on those levels, so they're rougher than the peak. It's the total over all the ions that a collision gives, but leaves out excitation followed by autoionisation. Orbitals of like energies are listed together.", "on_G₀W₀'s_levels": "The same sum, on ωB97X-D3(BJ)'s orbitals in that basis, with their binding energies from PySCF's G₀W₀ (density-fitted, by analytic continuation), and with no level moved. Each estimates a band of the photoelectron spectrum, without spin–orbit coupling, though beyond about 20 eV a real band often breaks up into satellites. Levels that DFT puts deeper than 40 eV only keep DFT's energies, and are marked so. A level's make-up is Löwdin's, in the free atoms' orbitals.", "dipole_and_polarisability": "ωB97M-V without its VV10 term, in PySCF, with all electrons in x2c-TZVPPall and diffuse functions. The polarisability is the electronic part alone, from the dipole in small static fields."}, "checks_against_measurements": ["On 13 measured peak cross sections of main-group molecules (etchants, CO2 and halides of Si, Ga, Ge and Sn), BEB on Hartree–Fock's levels is off by a mean of 1.54 Å² (20.6%), and it misses the limits that were set beforehand (20% in values, 50% in their differences, and 85% of those with the right sign). Its mean signed error is -9.8%, and its largest is 3.71 Å². Its differences between related molecules are 38% off, and 10 of the 11 that are clearly not zero have the right sign. On those 13, BEB on G₀W₀'s levels is off by 22.7%, and misses the limits too. On 7 more (alcohols, oxides of nitrogen and C2H2), which are too few to judge, the two are off by 12.5% and 20.6%, or 16.1% and 19.5% with a rough value for SiMe4.", "The rates, and the cross sections away from the peak, aren't checked.", "On 240 measured photoelectron bands up to 20 eV, of 50 small closed-shell molecules with no metal (matched in order), G₀W₀ is off by a mean of 0.24 eV (1.6%) and at most 1.0 eV, which passes the limit of 3% that was set beforehand. On 58 measured first bands of closed shells, many with heavy atoms, G₀W₀ is off by a mean of 0.15 eV (1.3%) and at most 0.5 eV, which passes the limit of 3% that was set beforehand. Radicals' aren't checked.", "On 16 measured polarisabilities (of hydrides, halides, three metallocenes and OsO4), ωB97M-V is off by a mean of 0.31 Å³ (3.6%), which passes the limit of 6% that was set beforehand, as do its trends. Its mean signed error is -2.2%, and its largest is 0.93 Å³. Its differences between related molecules are 11% off, and 23 of the 23 that are clearly not zero have the right sign."], "vertical_ionisation_energy_eV": {"ωB97M-V": 11.12, "PBE0-D3(BJ)": 10.91, "r²SCAN-D4": 10.63, "B2GP-PLYP-D3(BJ)": 11.18, "CCSD(T)": 11.4}, "Hartree–Fock_orbitals_[binding_eV,kinetic_eV,electrons]": [[12.3, 41.5, 4, "moved to the ionisation energy"], [13.2, 41.8, 2], [13.3, 33.9, 2], [15.0, 27.4, 2], [15.5, 47.1, 2], [17.1, 48.5, 2], [17.9, 73.0, 2], [18.6, 41.6, 2], [19.2, 53.9, 2], [21.2, 40.2, 2], [24.5, 45.8, 2], [24.9, 36.4, 2], [31.1, 37.3, 2], [43.0, 100.3, 2], [306.1, 436.0, 8], [714.8, 1013.4, 2]], "BEB_cross_section_Å²": {"12 eV": 0.152, "15 eV": 0.897, "20 eV": 2.81, "30 eV": 6.19, "50 eV": 9.38, "70 eV": 10.3, "100 eV": 10.3, "200 eV": 8.53, "500 eV": 5.16, "1000 eV": 3.16}, "its_peak": {"eV": 84, "Å²": 10.4}, "BEB_rate_coefficient_for_Maxwellian_electrons_m³_per_s": {"kT = 2 eV": {"value": 1.3e-16, "with_the_methods'_highest_and_lowest_ionisation_energies": [1.2e-16, 1.7e-16]}, "kT = 3 eV": {"value": 1.3e-15, "with_the_methods'_highest_and_lowest_ionisation_energies": [1.2e-15, 1.5e-15]}, "kT = 5 eV": {"value": 1e-14, "with_the_methods'_highest_and_lowest_ionisation_energies": [9.7e-15, 1.1e-14]}, "kT = 10 eV": {"value": 6.1e-14, "with_the_methods'_highest_and_lowest_ionisation_energies": [5.9e-14, 6.4e-14]}}, "on_G₀W₀'s_levels": {"G₀W₀_levels_[binding_eV,kinetic_eV,electrons,make-up]": [[11.6, 49.8, 4, "58% C 2p, 20% F 2p"], [12.4, 44.4, 2, "76% C 2p"], [12.7, 35.6, 2, "52% C 2p, 39% H 1s"], [14.2, 28.0, 2, "60% C 2p, 37% H 1s"], [14.2, 60.0, 2, "47% F 2p, 31% C 2p"], [15.6, 44.8, 2, "45% C 2p, 31% F 2p"], [15.8, 63.0, 2, "60% F 2p, 35% C 2p"], [17.2, 34.6, 2, "54% C 2p, 27% H 1s"], [17.7, 51.4, 2, "40% C 2p, 39% F 2p"], [19.3, 38.3, 2, "34% C 2p, 30% H 1s"], [21.8, 46.8, 2, "42% C 2s, 21% C 2p"], [22.1, 37.1, 2, "47% C 2s, 25% H 1s"], [26.9, 38.4, 2, "58% C 2s, 23% C 2p"], [37.0, 99.6, 2, "79% F 2s"], [280.1, 435.5, 8, "99% C 1s", "DFT's"], [673.1, 1012.8, 2, "100% F 1s", "DFT's"]], "BEB_cross_section_Å²": {"12 eV": 0.06, "15 eV": 0.918, "20 eV": 3.12, "30 eV": 6.87, "50 eV": 10.3, "70 eV": 11.2, "100 eV": 11.2, "200 eV": 9.22, "500 eV": 5.56, "1000 eV": 3.41}, "its_peak": {"eV": 83, "Å²": 11.3}, "BEB_rate_coefficient_for_Maxwellian_electrons_m³_per_s": {"kT = 2 eV": 1.2e-16, "kT = 3 eV": 1.4e-15, "kT = 5 eV": 1.1e-14, "kT = 10 eV": 6.7e-14}, "agreement": "Its first level, at 11.54 eV, is 4% above ωB97M-V's vertical ionisation energy. Its peak is 9% above that on Hartree–Fock's levels, and its rate at kT = 3 eV is 3% above theirs."}, "in_ωB97M-V": {"dipole_moment_D": 1.96, "mean_polarisability_Å³": 7.19}, "atoms_in_ωB97X-D3(BJ)_Å": "F 0.000 0.000 0.000; C 0.945 0.704 0.728; C 1.805 -0.104 1.705; C 3.000 0.782 1.269; C 2.211 1.134 -0.018; H 0.430 1.541 1.208; H 1.515 -0.121 2.755; H 1.918 -1.125 1.336; H 3.123 1.649 1.920; H 3.965 0.292 1.145; H 2.261 2.151 -0.407; H 2.426 0.423 -0.818", "run_times": ["ωB97X-D3(BJ) relaxations of a neutral species, with its vibrations, and its single points in four functionals and with spin–orbit coupling, and its ions at that structure, its Hartree–Fock orbitals and its dipole in small fields, in PySCF (12 atoms): 445 s on 4 vCPUs (AMD EPYC).", "ωB97X-D3(BJ) single points of a neutral and its cation, with the neutral's Hartree–Fock orbitals and G0W0 levels, in PySCF (12 atoms): 32 s on 4 vCPUs (AMD EPYC)."]}